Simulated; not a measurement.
{"formula": "Ni2GeF8", "space_group": "C2/m", "property": "electronic permittivity and Born charges", "method": {"name": "HSE06 perturbation theory, with the ions held, on the structure from r²SCAN+U (U = 2.4 eV on Ni), in its magnetic order and averaged over that order's domains", "program": "dft", "known_error": "In our tests of HSE06 on 15 magnetic insulators, beside four in which it gave no value or didn't finish, the electronic permittivity was typically 6% from the measured one, and no crystal's mean error was much over 10%, except in two compounds of Eu, whose values were 20 and 51% too high."}, "notes": ["The indices and the reflectance, at normal incidence, hold well below the gap and above the vibrations, and the polarisability is by Clausius and Mossotti's relation. A single permittivity is a mean over directions, and the single index and the reflectance follow from the mean electronic permittivity. The principal indices are listed lowest first, and the birefringence is their spread.", "Tensors have x along a and y in the plane of a and b, and a Born tensor is that of the atom at its site's listed position, with a row for each direction of the field. An element's sites are numbered in the structure's order.", "The structure's stability wasn't tested in HSE06.", "The remaining notes are on the crystal's structure and ground state.", "In our tests on five chlorides and bromides, the gap in r²SCAN with a U was up to 1.5 eV too narrow. We have tested no fluoride, whose gap may be several eV too narrow.", "r²SCAN+U can choose the wrong magnetic order, or give one to a crystal that really has none."], "structure": {"cell": {"a": 8.889, "b": 6.568, "c": 4.193, "beta": 89.7}, "sites": [["Ni", "4i", 0.3803, 0, 0.2429], ["Ge", "2a", 0, 0, 0], ["F", "4i", 0.1585, 0, 0.2634], ["F", "4i", 0.3976, 0, 0.7434], ["F", "8j", 0.0971, 0.1942, 0.7741]], "relaxed_in": "r²SCAN+U (U = 2.4 eV on Ni)", "starting_structure": "a calculated one from the Alexandria database"}, "values": {"electronic_permittivity": 2.33, "refractive_index": 1.53, "principal_refractive_indices": [1.523, 1.527, 1.534], "birefringence": 0.012, "reflectance_below_the_gap": 0.044, "electronic_polarisability_Å3_per_formula_unit": 9.0, "electronic_permittivity_tensor": [[2.33, 0, 0.02], [0, 2.33, 0], [0.02, 0, 2.34]], "born_charges_e": [{"site": "Ni", "mean": 2.24, "tensor": [[2.23, 0, 0], [0, 2.25, 0], [0.09, 0, 2.25]]}, {"site": "Ge", "mean": 3.86, "tensor": [[3.92, 0, 0.27], [0, 4.14, 0], [-0.06, 0, 3.51]]}, {"site": "F1", "mean": -1.03, "tensor": [[-1.65, 0, -0.32], [0, -0.64, 0], [-0.3, 0, -0.81]]}, {"site": "F2", "mean": -1.08, "tensor": [[-0.99, 0, -0.02], [0, -0.62, 0], [-0.06, 0, -1.63]]}, {"site": "F3", "mean": -1.03, "tensor": [[-0.77, -0.24, 0.11], [-0.3, -1.53, 0.28], [0.15, 0.27, -0.79]]}]}, "ground_state": {"method": "r²SCAN+U", "program": "dft", "energy_above_hull_meV_per_atom": 74, "magnetic_order": "antiferromagnetic"}, "run_times": {"this_property": ["HSE06 single point (22 atoms, 12 k-points, spin-polarised): 30 s on 16 vCPUs (Intel Xeon).", "HSE06 DFPT permittivity and Born charges with their ground state (22 atoms, 12 k-points, further k-points of its own for the field's response, spin-polarised): 7.0 min on 16 vCPUs (Intel Xeon).", "Together these used 2.0 vCPU-hours."]}}